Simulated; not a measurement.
{"formula": "BaTm2ZnO5", "space_group": "Pnma", "property": "band gap under pressure", "method": {"name": "r²SCAN, from cells of slightly less and more volume with the shape and atoms relaxed, at 0 K", "program": "our DFT code", "known_error": "In our tests of r²SCAN on nine mostly stiff crystals without moments, the gap's dE/d ln V was on average 1.0 eV from the measured one and its dE/dP 7 meV per GPa, though a soft crystal's error per GPa can be many times that; none of those tests used our PAW files with 4f in the core."}, "notes": ["The remaining notes are on the crystal's structure and ground state.", "Tm is calculated as trivalent, with its 4f electrons held in the core, so their moment and levels are left out. Its PAW file is pslibrary's, regenerated with an added f projector that was set by agreement with VASP.", "Tm's empty 4f level may really lie below the conduction band, and narrow the gap.", "The gap in r²SCAN is usually too narrow, unless a real 4f level lies inside it."], "caution": "Some of these results are doubtful; see the notes after them.", "structure": {"cell": {"a": 12.168, "b": 5.64, "c": 6.968}, "sites": [["Ba", "4c", 0.1008, 0.25, 0.0781], ["Tm", "4c", 0.2079, 0.25, 0.6213], ["Tm", "4c", 0.4256, 0.25, 0.9012], ["Zn", "4c", 0.349, 0.25, 0.3092], ["O", "4c", 0.3979, 0.25, 0.5787], ["O", "8d", 0.0659, 0.5006, 0.6639], ["O", "8d", 0.2246, 0.5004, 0.3617]], "relaxed_in": "r²SCAN", "starting_structure": "a measured one from the Crystallography Open Database"}, "values": {"gap_slope_with_pressure_meV_per_GPa": null, "gap_slope_with_log_volume_eV": null, "least_direct_gap_slope_with_log_volume_eV": null, "hydrostatic_bulk_modulus_GPa": 147}, "ground_state": {"method": "r²SCAN", "program": "our DFT code", "energy_above_hull_meV_per_atom": 3, "band_gap_eV": 3.68, "magnetic_order_without_4f_moments": "none"}, "notes_on_the_results": {"notes": ["With 2% less and more volume (steps of 0.02 in ln V), and the shape and atoms relaxed, the pressure changes by +3.07 and −2.81 GPa, which is a bulk modulus of 147 GPa. Each 1% of volume changes a by 0.31%, b by 0.29% and c by 0.40%.", "The r²SCAN gap changes by +7 meV when squeezed and by −21 meV when stretched. Those make no single slope. The squeezed side alone gives a dE/d ln V of −0.36 eV and the stretched side −1.03, and neither counts as a result.", "The least direct gap changes by +7 meV when squeezed and by −21 meV when stretched. Those make no single slope. The squeezed side alone gives a dE/d ln V of −0.36 eV and the stretched side −1.03, and neither counts as a result."]}, "run_times": {"this_property": ["Our DFT code, r²SCAN relaxation in a fixed cell, 6 runs (36 atoms, 80 k-points): from 25 s (4 steps) to 40 s (3 steps) on 16 vCPUs (AMD EPYC), summing to 3.4 min.", "Our DFT code, r²SCAN single point with band energies, 3 runs (36 atoms, 24 k-points): from 15 s (bands at 28 k-points) to 17 s (bands at 25 k-points) on 16 vCPUs (AMD EPYC), summing to 47 s.", "Together these used 67 vCPU-minutes."]}}